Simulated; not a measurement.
{"property": "core-level binding energies and their shifts (XPS)", "surface": "bare Cu(111)", "species": "What this step leaves on the surface.", "step": "Further dissociation, on bare Cu(111): first AlMe₃ monomer dissociates at its bond to Me; and in this step the fragment gives Me to the face", "equation": "AlMe₂* → AlMe* + Me*", "notation": "A star marks what is bound to the surface. Me is methyl.", "molecules": ["AlMe₃, trimethylaluminium (TMA)"], "structure_from": "r²SCAN+rVV10 in our DFT code relaxed it, after a search with a learned potential. In that functional the step's energy is +0.17 eV, where a negative one is downhill. That doesn't show that the step occurs, and the product may have lower forms.", "series": ["Core levels after a step on several surfaces: first AlMe₃ monomer dissociates at its bond to Me; and in this step the fragment gives Me to the face, changing the surface", "Core levels after a step on bare Cu(111): AlMe₃ monomer loses one Me after another, the first as it arrives from the gas, changing the number of ligands already lost"], "slab": "The slab was cut from the bulk crystal, with 4 atomic layers. The lowest 2 are held at the bulk's places. Here its cell has 64 Cu, Al, 3 C and 9 H in all, on 0.88 nm², which makes 1.14 of the added species per nm².", "definition": "A binding energy is the energy that takes one electron out of that atom's core shell, with the other electrons relaxed and the nuclei held, as in the main line of an X-ray photoelectron spectrum (XPS). It counts from the Fermi level. For a shift from a gas, the clean face's work function is added. A shift is this line less the other, so that a positive one is a higher binding energy. Its initial-state part is the change in the depth of the shell's Kohn–Sham level without a hole, and its final-state part is the rest, which is negative where the hole is better screened. Satellites, multiplets and vibrations are left out.", "method": "Plane-wave PAW DFT in VASP 6.6.1, in r²SCAN, RPBE and PBEsol, all on that one structure, with a cutoff of 450 eV, real-space projectors, Gaussian smearing of 0.15 eV, a shifted 4×4 mesh, and the Coulomb kernel cut off across the vacuum. The PAW files are Cu, Al_GW, C and H. Each energy is the difference of two self-consistent total energies, with and without the hole (ΔSCF). The hole is spherical and has no spin, and the rest of the core is frozen. The runs have no spin. The electron goes to the Fermi level. Our own classical correction, for a charge and its mirror image with the calculated dipole, takes out the repulsion of the hole's periodic images. Charges are Bader's, from critic2, and count the hole's own. They're only a rough guide to a shift, since a hole makes its atom's basin swell, and the border between two atoms of one element moves easily. So a species' gain of Bader electrons overstates what the hole draws from the slab, most of all where its atom is bonded to the surface. A bond here is a distance within about 0.4 Å of the sum of two covalent radii. For H that is 0.3 Å, so a line's fragment may be named without an H that bridges to the surface.", "scale": "The calculation gives only differences, so each functional is made to match one measured line of each element, which no shift depends on: Al 2p3/2 at 72.7 eV from the Fermi level in aluminium (as given by Preobrajenski et al., 2021); C 1s at 290.84 eV in CH4 gas (as given by Wang and Chong, 2025); Cu 2p3/2 at 932.7 eV from the Fermi level in copper (as given by the X-Ray Data Booklet).", "known_errors": "Our lab check was on faces of metals, clean and with atoms or small molecules. r²SCAN missed 19 measured shifts of the substrate's own top atoms by 0.07 eV on average, or 20% of their mean size (RPBE by 0.06 eV and PBEsol by 0.06 eV), and by 0.1 at most, and had the right sign in 15 of the 15 of 0.2 eV or more. It missed 34 binding energies by 0.20 eV on average, or 0.05% (RPBE by 0.26 eV and PBEsol by 0.27 eV), and by 0.7 at most. In a change of those from one species or surface to another it missed by 0.29 eV, or 23% of the changes' mean size. That met our own marks. It had no case like this one, with such a species on this sort of substrate, so these values' errors may be larger. The scale of Al is set in a metallic crystal, and carries over to other materials less well. On such scales r²SCAN's binding energies of gases were off from measurements by -0.1 to +0.1 eV for Sn, -1.2 to -0.3 eV for Ti, -1.1 to -0.3 eV for Cr, +0.3 to +0.4 eV for Fe and +0.2 to +0.9 eV for Co (at most 0.3%), and no other element was tested. A distance between such a line and another element's has that error too, and shifts between like compounds should be surer. On the molecules by which we chose the PAW files, r²SCAN's shifts differed on average from those of all-electron PySCF, whose whole core relaxes, by 0.15 eV for Al (6%; 6 molecules; 0.09 eV in the final-state part alone), 0.05 eV for C (1%; 10 molecules; 0.03 eV in the final-state part alone) and 0.09 eV for Cu (16%; 3 molecules; 0.10 eV in the final-state part alone). In tests on Al, Cu or Ru, a line moved by 0.02 eV on average and 0.07 at most with the holes twice as far apart, at the same coverage (6 holes, in PBEsol); by 0.01 eV on average and 0.02 at most with a finer k-mesh (6 holes, in PBEsol); by 0.04 eV on average and 0.14 at most with a cutoff of 600 eV and exact projectors (6 holes, in r²SCAN). At the top of a tall species the holes' distance moved one by 0.11 eV. No thicker slab of a metal was tested. No shift of a surface species from a free molecule was checked against measurements, and such a one also has the error of the face's vacuum level. The lines are for this coverage, and include the field of the species in the other cells. In three PBEsol tests outside metals, a quarter of the coverage moved a line by 0.14 to 0.37 eV, or 14 to 27% of the species' change to the vacuum level. A line also depends on its structure: bonds 0.02 Å shorter moved one molecule's Hf 4f by 0.22 eV.", "substrate": {"about": "Its own lines are of a hole in a supercell of 64 atoms of the bulk crystal, at the slab's calculated lattice. The scales' crystals have lattices of their own, so even a pure metal's line can differ a little from the one that sets its scale.", "binding_energy_eV": {"Cu 2p3/2": {"r²SCAN": 932.8, "RPBE": 932.81, "PBEsol": 932.81}}, "clean_face's_work_function_eV": {"r²SCAN": 4.85, "RPBE": 4.61, "PBEsol": 4.92}, "work_function_with_the_species_in_r²SCAN_eV": 4.02}, "lines": [{"line": "Al 2p3/2", "atom": "Al1", "which_is": "Al in CH3Al, bonded to C, and to 3 Cu of the surface", "atoms_like_it_with_itself": 1, "bond_lengths_ang": {"C": [1.95], "surface Cu": [2.37, 2.4, 2.42]}, "height_over_the_clean_face's_outermost_heavy_atom_ang": 1.9, "binding_energy_eV": {"r²SCAN": 72.67, "RPBE": 72.73, "PBEsol": 72.79}, "shifts": [{"from": "free AlMe3's Al bonded to 3 C", "eV": {"r²SCAN": -1.82, "RPBE": -1.94, "PBEsol": -1.61}, "initial-state_part_in_r²SCAN_eV": 1.86, "final-state_part_in_r²SCAN_eV": -3.68}], "in_r²SCAN": {"bader_charge_without_and_with_the_hole_e": [1.74, 0.7], "species'_gain_of_bader_electrons_with_the_hole": 1.87, "correction_for_the_hole's_images_already_included_eV": 0.0}}, {"line": "C 1s", "atom": "C2", "which_is": "C in CH3, bonded to 3 H, and to 3 Cu of the surface", "atoms_like_it_with_itself": 2, "bond_lengths_ang": {"H": [1.1, 1.1, 1.1], "surface Cu": [2.17, 2.21, 2.25]}, "height_over_the_clean_face's_outermost_heavy_atom_ang": 1.7, "binding_energy_eV": {"r²SCAN": 283.7, "RPBE": 283.79, "PBEsol": 283.84}, "shifts": [{"from": "free AlMe3's C bonded to 3 H and Al", "eV": {"r²SCAN": -0.91, "RPBE": -1.04, "PBEsol": -0.78}, "initial-state_part_in_r²SCAN_eV": 2.35, "final-state_part_in_r²SCAN_eV": -3.26}], "in_r²SCAN": {"bader_charge_without_and_with_the_hole_e": [-0.38, -1.2], "species'_gain_of_bader_electrons_with_the_hole": 0.67, "correction_for_the_hole's_images_already_included_eV": -0.01}}, {"line": "C 1s", "atom": "C3", "which_is": "C in CH3Al, bonded to 3 H and Al", "atoms_like_it_with_itself": 1, "bond_lengths_ang": {"H": [1.09, 1.09, 1.09], "Al": [1.95]}, "height_over_the_clean_face's_outermost_heavy_atom_ang": 3.8, "doubt": "With a hole in every cell the work function is under 2 eV, so the species probably draws too many electrons. In one such test, putting the holes twice as far apart cut those by 30%, and the line by 0.11 eV.", "binding_energy_eV": {"r²SCAN": 283.84, "RPBE": 283.93, "PBEsol": 283.95}, "shifts": [{"from": "free AlMe3's C bonded to 3 H and Al", "eV": {"r²SCAN": -0.76, "RPBE": -0.9, "PBEsol": -0.67}, "initial-state_part_in_r²SCAN_eV": 1.31, "final-state_part_in_r²SCAN_eV": -2.07}], "in_r²SCAN": {"bader_charge_without_and_with_the_hole_e": [-0.75, -1.38], "species'_gain_of_bader_electrons_with_the_hole": 0.9, "correction_for_the_hole's_images_already_included_eV": -0.19}}, {"line": "Cu 2p3/2", "atom": "Cu4", "which_is": "surface Cu bonded to 9 Cu, and to Al of the species", "atoms_like_it_with_itself": 3, "bond_lengths_ang": {"Cu": "2.48 to 2.57", "species Al": [2.4]}, "height_over_the_clean_face's_outermost_heavy_atom_ang": 0.0, "binding_energy_eV": {"r²SCAN": 932.93, "RPBE": 932.95, "PBEsol": 932.95}, "shifts": [{"from": "the substrate's own line", "eV": {"r²SCAN": 0.13, "RPBE": 0.14, "PBEsol": 0.13}, "initial-state_part_in_r²SCAN_eV": 0.18, "final-state_part_in_r²SCAN_eV": -0.05}], "in_r²SCAN": {"bader_charge_without_and_with_the_hole_e": [-0.34, 0.18], "range_of_the_like_atoms'_initial-state_shifts_from_this_one_eV": [-0.05, 0.06], "correction_for_the_hole's_images_already_included_eV": 0.0}}, {"line": "Cu 2p3/2", "atom": "Cu5", "which_is": "surface Cu bonded to 9 Cu, and to C of the species", "atoms_like_it_with_itself": 6, "bond_lengths_ang": {"Cu": "2.50 to 2.56", "species C": [2.21]}, "height_over_the_clean_face's_outermost_heavy_atom_ang": 0.1, "binding_energy_eV": {"r²SCAN": 932.6, "RPBE": 932.62, "PBEsol": 932.63}, "shifts": [{"from": "the substrate's own line", "eV": {"r²SCAN": -0.2, "RPBE": -0.19, "PBEsol": -0.19}, "initial-state_part_in_r²SCAN_eV": -0.23, "final-state_part_in_r²SCAN_eV": 0.03}], "in_r²SCAN": {"bader_charge_without_and_with_the_hole_e": [0.13, 0.63], "range_of_the_like_atoms'_initial-state_shifts_from_this_one_eV": [-0.06, 0.06], "correction_for_the_hole's_images_already_included_eV": 0.0}}], "agreement_of_the_functionals": {"shifts_whose_sign_they_agree_on": 5, "shifts_whose_sign_they_disagree_on": 0, "their_mean_span": "0.17 eV, or 22% of the shifts' mean size"}, "clean_face's_top_atoms'_binding_energies_in_r²SCAN_eV": ["Cu bonded to 9 Cu, 0.0 Å deep: 932.48", "Cu bonded to 12 Cu, 2.0 Å deep: 932.77"], "structure": {"about": "In Å, with z along the outward normal. The atoms with lines are numbered, and the rest of the species and the slab's nearest atoms follow.", "cell_ang": [[10.07, 0.0, 0.0], [-5.035, 8.721, 0.0], [0.0, 0.0, 21.0]], "atoms": ["Al1 0.00 0.00 0.00", "C2 3.98 2.21 -0.12", "C3 -0.03 -0.01 1.95", "Cu4 0.10 1.50 -1.88", "Cu5 6.38 -0.71 -1.81", "C 5.11 -1.40 -0.14", "H 5.12 -2.41 0.29", "H 4.22 -0.90 0.29", "H 5.99 -0.88 0.29", "H 3.11 1.69 0.32", "H 3.98 3.22 0.31", "H 4.87 1.71 0.28", "H 0.28 0.96 2.35", "H -1.04 -0.22 2.32", "H 0.64 -0.77 2.35", "Cu 5.13 1.53 -1.84", "Cu 5.13 -2.88 -1.81", "Cu 3.88 -0.74 -1.82", "Cu 3.87 3.65 -1.80", "Cu 2.62 1.49 -1.77", "Cu -1.20 -0.73 -1.91", "Cu 1.36 -0.71 -1.87", "Cu 1.37 2.19 -3.90", "Cu -1.15 2.20 -3.92", "Cu -1.16 3.66 -1.88", "Cu 1.33 3.67 -1.89", "Cu -2.40 1.47 -1.85", "Cu 5.13 0.04 -3.88", "Cu 7.63 0.02 -3.89", "Cu 0.10 0.02 -3.96", "Cu 6.39 -2.16 -3.91", "Cu 7.68 -2.91 -1.90", "Cu -3.64 3.68 -1.89", "Cu -2.45 5.82 -1.91", "Cu 10.17 -2.87 -1.84", "Cu 0.10 4.41 -3.89", "Cu 2.64 0.02 -3.86", "Cu -1.16 6.57 -3.91", "Cu -3.68 2.19 -3.89"]}, "run_times": ["the ground state of a slab in VASP, in PBEsol and then RPBE and then r²SCAN (77 atoms): 1,949 s on 16 vCPUs (Intel Xeon).", "a core hole of a slab in VASP, in PBEsol and then RPBE and then r²SCAN, 5 runs (77 atoms): 1,377 to 1,809 s each on 16 vCPUs (AMD EPYC, Intel Xeon)."]}